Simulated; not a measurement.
{"formula": "LaPt5Sb", "space_group": "R-3", "property": "Bader charges", "method": {"name": "r²SCAN, with Bader's analysis of the density", "program": "our DFT code", "known_error": "In our tests on over 100 crystals, our DFT code's and VASP's mean charges of an element differed by 0.01 e in the median, and by about 0.3 e at most, in perchlorates, where our DFT code's match a calculation with all the electrons."}, "notes": ["Sites are numbered by element in the order of the structure's list, and are given only where an element's atoms differ by 0.05 e or more.", "A Bader charge is not an oxidation state: in a salt it's usually smaller, and in an alloy it also counts how the atoms share the space.", "Our own script averages the atoms' charges, and gives any maximum of the density on a bond between two like atoms of a non-metal or metalloid to those atoms.", "Electrons between the atoms, as in an electride, count as an atom's unless the density has a maximum there.", "The values leave out spin–orbit coupling."], "structure": {"cell": {"a": 5.406, "c": 31.257}, "sites": [["La", "3a", 0, 0, 0], ["La", "3b", 0, 0, 0.5], ["Pt", "6c", 0, 0, 0.1659], ["Pt", "6c", 0, 0, 0.3129], ["Pt", "18f", 0.0015, 0.4489, 0.5734], ["Sb", "6c", 0, 0, 0.3943]], "relaxed_in": "r²SCAN", "starting_structure": "a calculated one, made by putting other elements into a structure from the Materials Project or the Crystallography Open Database and relaxing it with the learned potential PET-OMat"}, "values": {"mean_charges_e": {"La": 1.73, "Pt": -0.5, "Sb": 0.79}, "charges_of_unlike_sites_e": {"Pt1": -0.42, "Pt2": -0.69, "Pt3": -0.47}, "mean_basin_volumes_Å3": {"La": 19.2, "Pt": 19.0, "Sb": 17.7}}, "ground_state": {"method": "r²SCAN", "program": "our DFT code", "energy_above_hull_meV_per_atom": 8, "magnetic_order": "none"}, "run_times": {"this_property": ["Our DFT code, r²SCAN single point with Bader charges (14 atoms, 392 k-points): 18 s on 16 vCPUs (AMD EPYC)."]}}